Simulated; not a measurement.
{"what": "The least recoil energy that knocks Cl off a surface, as in sputtering and in the ion step of plasma atomic layer etching", "surface": "Si₀.₅Ge₀.₅(100)-(2×1), with one H on each dimer atom, then modified (H replaced by Cl: 2 in the cell, or 1.6 per nm²)", "kick": "It's given to the Cl atom, along the outward normal.", "series": "Other records change the material, its ending, the modifier, its coverage, the kicked atoms or the angle.", "method": "Born–Oppenheimer molecular dynamics in plane-wave PAW DFT, with r²SCAN in VASP, a cutoff of 400 eV and no dipole correction. It has a shifted 2×2 mesh, Gaussian smearing of 0.08 eV, whose free energy it follows, and the PAW files Cl, Ge, H and Si.", "search": "The kicked atoms are given one common velocity, and the rest start still, at 0 K. Velocity Verlet moves them on VASP's forces, with no thermostat and a time step that keeps each move under about 0.1 Å. As bonds stretch, the electrons are solved again from spin-polarised starts, and a lower state is taken. A trial near the threshold then goes back to about where that state became the lower. The energy that it still gains is added to the outward motion of the kicked atoms and their ligands. A trial ends once the leading atom has turned back, or has come clear, with whatever it carries, by 2.5 Å more than the covalent radii's sum and at least 4 Å, or by 0.8 Å less once it's over the whole slab and pulled by under 0.2 eV/Å. One that does neither in 1.6 ps or 700 steps, or that nears the slab's next image, counts as not leaving. One that is clear counts as leaving if it has energy to spare. That is its kinetic energy along the normal, less the binding that remains and the numerical drift of the total energy, of which a hot molecule, or one with atoms that weren't kicked, is charged only its rise's share. The binding comes from the slab and the fragment calculated apart, each neutral and as it stands. Kicks are tried until one that takes it off and one that doesn't lie within 6%. That assumes that a stronger kick never does less, which can fail where the atom runs into others or can take them with it. Where that seemed likely, a weaker kick was tried too.", "limits": "This is one site and one direction, and counts only the first flight. What leaves is taken to be neutral, and the electrons stay in their lowest state that was found. Their total spin is free to change, which a real flight may be too quick for, and would then cost more. There are no vibrations, which would spread the threshold, and no spin–orbit coupling, which would lower it for a heavy open-shell atom. It isn't the ion energy at which sputtering begins, since an ion passes on only part of its energy, and that has to be turned outwards.", "check_against_measurements": "Three thresholds in r²SCAN were checked against electron-beam damage. A threshold's largest part is the energy to free an atom, which was checked by 24 elements' cohesive energies, without zero-point or spin–orbit terms. In r²SCAN those are a mean of 0.36 eV (6%) off, and the differences between elements 0.51 eV (25%), of which 94% have the right sign. The three thresholds meet the marks that were set beforehand, and those differences miss theirs, of 20%. Neither check has a surface of this sort, so it's unchecked.", "slab": "Cl₂Ge₂₈H₂₂Si₂₈, over 122 Å². The slab was cut from the bulk crystal, with 7 atomic layers and an H-capped back. The lowest 2 layers and their H are held. Of the surface before its modification: The alloy is one random arrangement, with each layer half Ge and every dimer Si–Ge, whereas Ge gathers at a real face. The modified layer is the lowest, in r²SCAN+rVV10 in our DFT code, of those that learned potentials proposed after 5,221 trial structures. A plasma leaves a layer that is less ordered, and often thicker. Its lattice is r²SCAN+rVV10's, from our DFT code. Its free atoms were relaxed in r²SCAN in VASP, to a largest force of 0.03 eV/Å.", "threshold_in_r²SCAN": {"eV": 4.89, "between_eV": [4.733, 4.993], "found": "where the spare energy vanishes, by interpolation", "the_Cl_leaves_just_above_it_as": "Cl", "ratio_to_the_frozen_removal_energy": 1.17}, "the_kicked_atoms": {"about": "In r²SCAN, before the kick. Bonds are judged by distance, up to 1.25 times the covalent radii's sum, but none is counted between a compound's cations, and only one for an H on a non-metal. Bader's charges scatter by about 0.1 e between like atoms, and divide a bond between the host's own atoms unreliably.", "kicked_mass_Da": 35.5, "depth_of_the_Cl_under_the_highest_atom_Å": 0.0, "bonds_to_the_rest_Å": {"Cl–Si": [2.08]}, "Bader_charges_e": {"the_kicked_Cl": -0.76, "mean_of_the_atoms_that_hold_it": {"Si": 0.93}}, "the_slab's_gap_on_these_k_points_eV": 1.66}, "frozen_removal_energy": {"about": "The energy to take the kicked atoms far away with every atom frozen, theirs and the slab's, as single points on the r²SCAN structure. The slab and the free atoms are each neutral, and each the lowest that a few starting spins led to. The other methods start from r²SCAN's electronic states, and only rVV10 has long-range dispersion. Nothing relaxes, so it's more than a desorption energy.", "eV": {"r²SCAN": 4.16, "r²SCAN+rVV10": 4.25, "PBEsol": 4.43, "RPBE": 3.93, "HSE06": 4.18}, "the_methods": "agree that it costs energy", "spread_eV": 0.5, "spread_%_of_r²SCAN's": 11.9, "moments_in_r²SCAN_μB": {"free Cl": 1, "the slab that is left": 1.0}}, "trials_in_r²SCAN": [{"kick_eV": 4.733, "outcome": "Cl comes clear, but would fall back", "after_fs": 109, "steps_calculated": 51, "highest_rise_Å": 2.83, "kinetic_energy_along_the_normal_eV": 0.31, "binding_that_remains_eV": 0.49, "spare_eV": -0.21, "gained_by_changes_of_spin_state_eV": 0.02, "drift_of_the_total_energy_%_of_the_kick": 0.7}, {"kick_eV": 4.993, "outcome": "Cl leaves", "after_fs": 97, "steps_calculated": 46, "highest_rise_Å": 2.91, "kinetic_energy_along_the_normal_eV": 0.62, "binding_that_remains_eV": 0.44, "spare_eV": 0.15, "gained_by_changes_of_spin_state_eV": 0.01, "drift_of_the_total_energy_%_of_the_kick": 0.7}, {"kick_eV": 6.125, "outcome": "Cl leaves", "after_fs": 72, "steps_calculated": 40, "highest_rise_Å": 2.96, "kinetic_energy_along_the_normal_eV": 1.93, "binding_that_remains_eV": 0.4, "spare_eV": 1.49, "gained_by_changes_of_spin_state_eV": 0.04, "drift_of_the_total_energy_%_of_the_kick": 0.6}], "the_slowest_flight_that_left": {"about": "In r²SCAN, after the kick of 4.993 eV. The rise, the kinetic energy and the pull are along the normal, for the centre of mass of the kicked atoms with any ligands that hung on them, less any that have broken away. Their moment is that within the PAW spheres, which hold only part of it.", "columns": ["fs", "rise_Å", "kinetic_energy_eV", "the_cell's_potential_energy_eV", "pull_back_eV_per_Å", "moment_μB"], "rows": [[10.19, 0.51, 4.09, 0.87, 2.5, 0.0], [22.5, 1.04, 2.8, 2.01, 2.24, 0.0], [35.7, 1.51, 1.87, 2.89, 1.8, 0.0], [53.3, 2.0, 1.12, 3.69, 1.12, 0.3], [77.5, 2.53, 0.74, 3.91, 0.42, 0.43]], "hardest_pull_eV_per_Å": 2.52, "at_a_rise_of_Å": 0.6, "as_Cl_comes_clear": {"angle_from_the_normal_deg": 18, "kinetic_energy_of_its_sideways_motion_eV": 0.07, "kinetic_energy_of_the_slab_eV": 0.35, "largest_move_of_an_atom_of_the_slab_Å": 0.24}}, "least_energy_of_a_particle_that_could_give_the_kick": {"about": "By the kinematics of one elastic head-on collision, from the r²SCAN threshold. They hold only for one direct hit from behind the atom, as by an electron that has crossed a thin foil, and aren't thresholds for a plasma's ions.", "an_ion_eV": {"He": 13.4, "Ne": 5.28, "Ar": 4.9, "Kr": 5.85, "Xe": 7.3}, "an_electron_keV": 73.6}, "tests_of_the_method": {"The frozen removal energy in r²SCAN on a Γ-centred 3×3 mesh": {"eV": 4.16, "difference_eV": 0.0, "difference_%": 0.0}}, "structure": {"about": "In Å, with atoms counted from 0.", "cell": [[11.067, 0.0, 0.0], [0.0, 11.067, 0.0], [0.0, 0.0, 25.0]], "symbols": ["Si", "Si", "Ge", "Si", "Ge", "Si", "Ge", "Ge", "Ge", "Si", "Ge", "Si", "Si", "Si", "Ge", "Ge", "H", "H", "H", "H", "H", "H", "H", "H", "H", "H", "H", "H", "H", "H", "H", "H", "Si", "Ge", "Ge", "Si", "Ge", "Si", "Si", "Ge", "Si", "Ge", "Si", "Ge", "Si", "Ge", "Ge", "Si", "Ge", "Si", "Si", "Ge", "Si", "Ge", "Ge", "Si", "Ge", "Si", "Si", "Ge", "Ge", "Ge", "Si", "Si", "Si", "Ge", "Si", "Ge", "Si", "Ge", "Si", "Ge", "H", "H", "H", "H", "Cl", "H", "Cl", "H"], "positions": [[8.3, 5.533, 2.959], [0.0, 8.3, 2.959], [8.3, 0.0, 2.959], [0.0, 2.767, 2.959], [2.767, 5.533, 2.959], [5.533, 8.3, 2.959], [2.767, 0.0, 2.959], [5.533, 2.767, 2.959], [9.683, 4.15, 4.343], [1.383, 6.917, 4.343], [9.683, 9.683, 4.343], [1.383, 1.383, 4.343], [4.15, 4.15, 4.343], [6.917, 6.917, 4.343], [4.15, 9.683, 4.343], [6.917, 1.383, 4.343], [7.483, 4.721, 2.046], [9.133, 6.326, 2.044], [0.831, 9.102, 2.049], [10.237, 7.505, 2.044], [7.467, 10.225, 2.018], [9.121, 0.841, 2.006], [10.257, 1.954, 2.036], [0.807, 3.582, 2.037], [3.584, 6.371, 2.0], [1.93, 4.685, 2.029], [6.342, 9.119, 2.042], [4.724, 7.488, 2.036], [1.928, 10.234, 2.017], [3.598, 0.842, 2.015], [6.372, 3.599, 2.017], [4.704, 1.916, 2.021], [0.052, 5.513, 5.704], [2.754, 8.277, 5.748], [11.07, 0.041, 5.765], [2.72, 2.81, 5.67], [5.537, 5.531, 5.727], [8.26, 8.299, 5.689], [5.549, 11.047, 5.722], [8.335, 2.739, 5.791], [1.366, 4.125, 7.135], [4.164, 6.916, 7.23], [1.401, 9.702, 7.073], [4.113, 1.39, 6.988], [6.939, 4.162, 7.074], [9.665, 6.897, 6.994], [6.909, 9.662, 7.178], [9.721, 1.397, 7.234], [2.729, 5.488, 8.624], [5.536, 8.303, 8.656], [2.769, 11.065, 8.373], [5.527, 2.779, 8.38], [8.277, 5.548, 8.376], [11.043, 8.329, 8.379], [8.343, 11.063, 8.646], [0.038, 2.762, 8.586], [4.224, 4.081, 9.974], [6.987, 6.841, 9.866], [4.077, 9.77, 9.85], [6.836, 1.446, 9.949], [9.63, 4.228, 9.869], [1.294, 6.992, 9.94], [9.777, 9.615, 9.936], [1.455, 1.289, 9.839], [6.067, 5.084, 11.144], [8.791, 7.792, 11.147], [4.99, 0.46, 11.111], [7.776, 3.327, 11.196], [10.523, 6.055, 11.14], [2.265, 8.88, 11.152], [0.508, 10.596, 11.091], [3.249, 2.184, 11.171], [8.194, 2.973, 12.639], [2.843, 2.5, 12.625], [2.674, 8.529, 12.597], [0.164, 11.015, 12.479], [5.501, -0.144, 13.034], [8.387, 8.139, 12.593], [11.009, 5.495, 13.081], [5.72, 5.503, 12.531]], "held_atoms": [0, 1, 2, 3, 4, 5, 6, 7, 8, 9, 10, 11, 12, 13, 14, 15, 16, 17, 18, 19, 20, 21, 22, 23, 24, 25, 26, 27, 28, 29, 30, 31], "kicked_atoms": [78], "direction_of_the_kick": [0, 0, 1], "moves_of_over_0.2_Å_by_the_end_of_the_trial_at_4.993_eV": {"Ge 60": [0.09, 0.06, 0.21], "Ge 61": [-0.05, -0.09, 0.21], "Si 68": [0.0, 0.02, 0.21], "Cl 78": [-0.3, 0.33, 2.91]}}, "run_times": ["r²SCAN relaxation in VASP (80 atoms): 366 s on 32 vCPUs (AMD EPYC).", "single point in VASP (r²SCAN), 7 runs (79 to 80 atoms): 77 to 482 s each on 32 vCPUs (AMD EPYC, Intel Xeon).", "single points of a free atom or molecule in VASP, in several spin states (r²SCAN) (1 atoms): 31 s on 16 vCPUs (AMD EPYC).", "a leg of a r²SCAN trajectory in VASP, 3 runs (80 atoms): 2,668 to 4,373 s each on 32 vCPUs (AMD EPYC).", "single points in VASP (r²SCAN, r²SCAN+rVV10, PBEsol, RPBE), 2 runs (79 to 80 atoms): 177 to 275 s each on 32 vCPUs (AMD EPYC).", "single points of a free atom or molecule in VASP, in several spin states (r²SCAN, r²SCAN+rVV10, PBEsol, RPBE) (1 atoms): 41 s on 16 vCPUs (AMD EPYC).", "r²SCAN single point in VASP, with Bader's charges by critic2 (80 atoms): 122 s on 32 vCPUs (AMD EPYC).", "single points in VASP (r²SCAN, HSE06), 2 runs (79 to 80 atoms): 838 to 1,589 s each on 32 vCPUs (AMD EPYC, Intel Xeon).", "single points of a free atom or molecule in VASP, in several spin states (r²SCAN, HSE06) (1 atoms): 42 s on 16 vCPUs (Intel Xeon)."]}